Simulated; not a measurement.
{"formula": "HfPd3", "space_group": "P6_3/mmc", "property": "relaxed structure and ground state", "method": {"name": "vdW-DF-cx", "program": "VASP 6.6.1", "in_general": "The crystal is relaxed with density functional theory in VASP, a plane-wave PAW code, using vdW-DF-cx, a nonlocal van der Waals functional, with spin. DFT starts from a learned potential's guess (PET-MAD or PET-OMat) where that lies near the starting structure, and from the starting structure too where the guess goes far. A few collinear magnetic orders are tried wherever a moment survives, and the relaxation keeps the starting symmetry unless such an order lowers it. All this is at 0 K, for perfectly ordered crystals, without zero-point energy, spin–orbit coupling or a Hubbard U. VASP gives the energies, forces and stresses, and our own optimiser moves the atoms and the cell, with the stress corrected for the finite cutoff."}, "values": {"volume_Å3_per_atom": 15.52, "density_g_per_cm3": 13.32, "formation_energy_eV_per_atom": -0.907, "band_gap_eV": 0.0, "magnetic_order": "none"}, "structure": {"cell": {"a": 5.591, "c": 9.17}, "sites": [["Hf", "2a", 0, 0, 0], ["Hf", "2c", "1/3", "2/3", 0.25], ["Pd", "6g", 0.5, 0, 0], ["Pd", "6h", 0.8309, 0.6618, 0.25]], "relaxed_in": "vdW-DF-cx", "starting_structure": "a measured one from the Crystallography Open Database", "before_relaxation": {"space_group": "P6_3/mmc", "cell": {"a": 5.595, "c": 9.192}, "sites": [["Hf", "2a", 0, 0, 0], ["Hf", "2c", "1/3", "2/3", 0.25], ["Pd", "6g", 0.5, 0, 0], ["Pd", "6h", 0.833, 0.666, 0.25]]}}, "measured": ["Measured at an unlisted temperature: a = 5.595 Å and c = 9.192 Å (Transactions of the Metallurgical Society of AIME 215, 976, 1959; COD 1523506). The relaxed volume is 0.4% smaller. In the measured cell, the relaxed fractional coordinates put every atom within 0.02 Å of its measured place."], "notes_on_the_results": {"notes": ["Relaxed HfPd₃: space group P6_3/mmc, 16 atoms in the primitive cell, 15.52 Å³ per atom, 13.32 g/cm³", "Neighbours: Hf1 has 12 Pd (6 at 2.80 and 6 at 2.82 Å) [cuboctahedron]. Hf2 has 12 Pd at 2.80 Å [anticuboctahedron]. Pd1 has 8 Pd at 2.80 Å and 4 Hf at 2.80 Å [cuboctahedron]. Pd2 has 8 Pd (2 at 2.75, 4 at 2.80 and 2 at 2.84 Å) and 4 Hf (2 at 2.80 and 2 at 2.82 Å) [anticuboctahedron]. The shortest Hf–Hf distance is 3.96 Å.", "Formation energy: −0.907 eV per atom, from hcp Hf (space group P6_3/mmc) and fcc Pd (space group Fm-3m).", "Magnetism: no moments. No lower state came from starting with parallel spins.", "Band gap (vdW-DF-cx): none, so it is a metal. Its electrons could fill whole bands, but these overlap the next by at least 1.01 eV. The density of states at the Fermi level, averaged over about 0.1 eV, is 0.16 per eV per atom."]}, "run_times": {"this_calculation": ["VASP, vdW-DF-cx single point, 4 runs (16 atoms): from 2.2 min (32 k-points, spin-polarised, light settings) to 5.0 min (144 k-points, spin-polarised, light settings) on 32 vCPUs, summing to 12 min.", "The learned potential PET-OMat, finite-difference Hessian to precondition DFT's relaxation (16 atoms): 14 s on 4 vCPUs (AMD EPYC).", "VASP, vdW-DF-cx relaxation (16 atoms, 108 k-points, 3 steps): 14 min on 32 vCPUs (AMD EPYC).", "VASP, vdW-DF-cx single point with band energies (16 atoms, 245 k-points, bands at 64 k-points): 5.3 min on 32 vCPUs (AMD EPYC).", "Together these used 17 vCPU-hours."]}}